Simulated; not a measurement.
{"formula": "RhSnS", "space_group": "P2_1/c", "property": "Seebeck coefficient against doping and temperature", "of": {"carriers": "holes"}, "method": {"name": "Boltzmann equation at a constant relaxation time, on HSE06's bands with spin–orbit coupling, as our own script fitted them to its levels and r²SCAN's", "program": "The DFT code and BoltzTraP2 26.3.1", "known_error": "In our tests on 16 doped crystals with gaps under 1 eV in r²SCAN, it missed 66 measured coefficients by 20 μV/K in the median, and nine in ten by under 70."}, "notes": ["BoltzTraP2 interpolated the bands from 573 k-points that symmetry leaves distinct, and misses further points near the edges by about 1 meV.", "The undoped values hang on the gap, and the coefficient above all on the assumption that electrons and holes have the same relaxation time. At 300 K they hold only for a perfect crystal, since a real one's defects can outnumber so few carriers. At 300 K the coefficient can be tens of μV/K off, since the sums count no state over 18 kT from the Fermi level.", "Each mass is that of one parabolic band with as many holes and the same conductivity or Seebeck coefficient. Those are of the holes alone, and count the undoped crystal's own among them.", "The values without an axis are for grains of all orientations side by side. In so low a symmetry the axes are the conductivity's principal ones, which are found anew at each doping and temperature.", "While one sign of carrier conducts, the coefficient depends on how the relaxation time changes with energy, and not on its length. The second set of values has scattering in proportion to the density of states, which in doped crystals missed measurements by more, nearly always falling short, and sometimes had the wrong sign.", "Doping only moves the Fermi level in the static crystal's bands, which is crude at 10²¹ per cm³. Phonon drag and polarons are left out, and whether the crystal can be so doped or so heated isn't calculated."], "caution": "The crystal's structure or ground state is in some doubt; see the notes after the results.", "values": {"net_doping_per_cm3": [1e+18, 1e+19, 1e+20, 1e+21], "seebeck_coefficient_microvolt_per_K": {"300 K": [489, 295, 131, 39], "600 K": [416, 397, 216, 75], "900 K": [221, 295, 266, 106]}, "seebeck_coefficient_with_scattering_by_density_of_states_microvolt_per_K": {"300 K": [426, 233, 76, 6], "600 K": [453, 327, 147, 24], "900 K": [314, 311, 195, 44]}, "seebeck_coefficient_by_axis_microvolt_per_K": {"best conducting": {"300 K": [490, 296, 132, 40], "600 K": [391, 398, 218, 79], "900 K": [192, 286, 269, 112]}, "second": {"300 K": [486, 291, 127, 37], "600 K": [453, 393, 212, 71], "900 K": [204, 323, 261, 100]}, "third": {"300 K": [493, 299, 133, 40], "600 K": [408, 399, 219, 74], "900 K": [273, 277, 266, 105]}}, "conductivity_over_relaxation_time_1e18_per_ohm_m_s": {"300 K": [0.065, 0.64, 6.0, 49], "600 K": [0.11, 0.59, 5.6, 46], "900 K": [0.81, 1.0, 5.2, 42]}, "conductivity_over_relaxation_time_by_axis_1e18_per_ohm_m_s": {"best conducting": {"300 K": [0.069, 0.69, 6.4, 54], "600 K": [0.12, 0.64, 6.1, 51], "900 K": [0.9, 1.1, 5.7, 47]}, "second": {"300 K": [0.068, 0.68, 6.1, 47], "600 K": [0.11, 0.6, 5.6, 44], "900 K": [0.77, 0.99, 5.1, 40]}, "third": {"300 K": [0.057, 0.57, 5.4, 46], "600 K": [0.1, 0.53, 5.1, 43], "900 K": [0.75, 0.98, 4.8, 39]}}, "undoped_seebeck_coefficient_microvolt_per_K": {"300 K": 583, "600 K": 299, "900 K": 208}, "undoped_seebeck_coefficient_with_scattering_by_density_of_states_microvolt_per_K": {"300 K": 876, "600 K": 455, "900 K": 312}, "undoped_seebeck_coefficient_by_axis_microvolt_per_K": {"best conducting": {"300 K": 430, "600 K": 230, "900 K": 176}, "second": {"300 K": 711, "600 K": 374, "900 K": 192}, "third": {"300 K": 639, "600 K": 308, "900 K": 263}}, "undoped_conductivity_over_relaxation_time_1e18_per_ohm_m_s": {"300 K": 0.00017, "600 K": 0.08, "900 K": 0.79}, "undoped_conductivity_over_relaxation_time_by_axis_1e18_per_ohm_m_s": {"best conducting": {"300 K": 0.00019, "600 K": 0.09, "900 K": 0.88}, "second": {"300 K": 0.00017, "600 K": 0.076, "900 K": 0.76}, "third": {"300 K": 0.00015, "600 K": 0.074, "900 K": 0.73}}, "undoped_carriers_of_each_sign_per_cm3": {"300 K": 2100000000000000.0, "600 K": 1.1e+18, "900 K": 1.1e+19}, "fermi_level_below_the_valence_band_top_eV": {"300 K": [-0.08, -0.02, 0.07, 0.28], "600 K": [-0.2, -0.1, 0.03, 0.26], "900 K": [-0.2, -0.17, -0.02, 0.24]}, "conductivity_mass_in_electron_masses": {"300 K": [0.43, 0.44, 0.47, 0.57], "600 K": [0.48, 0.48, 0.5, 0.62], "900 K": [0.54, 0.54, 0.55, 0.68]}, "seebeck_mass_in_electron_masses": {"300 K": [0.97, 0.98, 1.1, 1.3], "600 K": [1.1, 1.1, 1.2, 1.3], "900 K": [1.2, 1.2, 1.2, 1.3]}, "highest_power_factor_over_relaxation_time_1e10_W_per_m_K2_s": {"300 K": 11, "600 K": 32, "900 K": 52}, "doping_at_that_power_factor_per_cm3": {"300 K": 3e+20, "600 K": 4e+20, "900 K": 5e+20}, "seebeck_coefficient_at_that_power_factor_microvolt_per_K": {"300 K": 87, "600 K": 131, "900 K": 152}, "with_a_coefficient_of_at_least_100_microvolt_per_K": {"highest_power_factor_over_relaxation_time_1e10_W_per_m_K2_s": {"300 K": 11}, "doping_at_that_power_factor_per_cm3": {"300 K": 2e+20}, "seebeck_coefficient_at_that_power_factor_microvolt_per_K": {"300 K": 101}}, "gap_of_these_bands_eV": 0.53}, "structure": {"cell": {"a": 6.234, "b": 6.208, "c": 6.264, "beta": 111.93}, "sites": [["Rh", "4e", 0.2024, 0.0128, 0.1945], ["Sn", "4e", 0.3516, 0.6319, 0.1272], ["S", "4e", 0.1499, 0.1313, 0.8186]], "relaxed_in": "r²SCAN", "starting_structure": "a calculated one from the Alexandria database"}, "ground_state": {"method": "r²SCAN", "program": "dft", "energy_above_hull_meV_per_atom": 0, "magnetic_order": "none"}, "notes_on_the_results": {"notes": ["The bands are r²SCAN's, corrected by a fit to HSE06's own levels at 51 k-points. Near the edges the fit misses a point that is left out of it by about 11 meV, on average.", "The bands have a gap of 0.53 eV, against a gap of 0.26 eV in r²SCAN with spin–orbit coupling. HSE06 was made self-consistent on a thin k-mesh, which can widen a narrow gap by about 0.05 eV.", "Within 0.3 eV of their top, the valence bands have maxima at a point near k = (0.35, 0, 0.21) (2 valleys), at the zone-boundary point k = (0.5, 0.5, −0.5) (one valley, 0.01 eV lower) and at the zone-boundary point k = (0.5, 0.5, −0.5) (one valley, 0.09 eV lower). Here k is in the reciprocal axes of the conventional cell. Valleys with a barrier of under 15 meV between them count as one.", "The undoped crystal's own electrons and holes change the coefficient by 10 μV/K or more up to 10¹⁸ per cm³ at 600 K and up to 10¹⁹ at 900 K, and the second set's often at heavier doping and lower temperature too. Those values hang on the gap, and on giving electrons and holes the same relaxation time.", "The highest power factor is sought among the dopings of 10¹⁷ to 10²¹ per cm³ that give the coefficient the carriers' own sign, and leave the Fermi level within 0.5 eV of the gap. At 300 K its coefficient is under 100 μV/K in size, so the carriers' own conduction of heat would leave a poor thermoelectric.", "The remaining notes are on the crystal's structure and ground state.", "In r²SCAN, a gap as narrow as this crystal's is often half the real one, or less."]}, "run_times": {"this_property": ["r²SCAN+SOC single point with band energies, 9 runs (12 atoms, 90 k-points): from 16 s (bands at 9 k-points) to 39 s (bands at 87 k-points) on 16 vCPUs (AMD EPYC), summing to 4.6 min.", "Gaussian-process model of a hybrid's correction to the bands, 4 runs: 2 s each on 4 vCPUs, summing to 8 s.", "HSE06+SOC single point with band energies, 3 runs (12 atoms, 20 k-points, light settings): from 99 s (bands at 12 k-points) to 2.2 min (bands at 18 k-points) on 16 vCPUs (AMD EPYC), summing to 5.8 min.", "BoltzTraP2, band interpolation and Boltzmann transport (12 atoms, 8 bands, 573 irreducible k-points): 5 s on 4 vCPUs (Intel Xeon).", "BoltzTraP2, band interpolation and search for valleys (12 atoms, 8 bands, 573 irreducible k-points): 4 s on 4 vCPUs (Intel Xeon).", "Together these used 2.8 vCPU-hours."]}}